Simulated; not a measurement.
{"formula": "Ti10Si3As3", "space_group": "P-62m", "property": "optical response and colour of a metal", "method": {"name": "r²SCAN", "program": "dft", "known_error": "In our tests on 21 metals, its reflectance near 633 nm missed the measured one by 4 percentage points in the median, but by 19 to 28 in copper, TiN and AuAl₂, and in an earlier test by 38 in VN."}, "notes": ["The spectrum is that of independent particles, without local fields or spin–orbit coupling. The free electrons' damping isn't calculated, but taken as 0.1 eV. The transitions between bands are smeared by 0.1 eV, and their lifetimes, which would smooth peaks and dips, are left out.", "A reflectance is a flat surface's at normal incidence, and the colour is that of its mirror reflection in daylight. They and ε are means over polarisations. The film is free-standing and has that mean ε, and the sunlight is AM1.5G. The sphere is far smaller than the wavelength, and a value for a range is a mean over photon energy. The dip is the lowest clear local minimum from 390 to 750 nm, and its place is only rough.", "The lowest plasmon is taken as the first energy at which ε₁ rises through zero with an ε₂ under 2, or under 5 if that zero is sharp. The strongest peak of energy loss can lie far higher. Over 8 eV ε₁ often grazes zero, so the plasmon can be many eV wide, and another zero could have counted. Its energy hasn't been tested against measurement."], "structure": {"cell": {"a": 7.476, "c": 5.133}, "sites": [["Ti", "3f", 0.2544, 0, 0], ["Ti", "3g", 0.7485, 0, 0.5], ["Ti", "4h", "1/3", "2/3", 0.2463], ["Si", "3f", 0.6143, 0, 0], ["As", "3g", 0.39, 0, 0.5]], "relaxed_in": "r²SCAN", "starting_structure": "a calculated one from the Alexandria database"}, "values": {"unscreened_plasma_energy_of_free_electrons_eV": 2.45, "least_unscreened_plasma_energy_over_polarisations_eV": 1.7, "polarisation_of_plasmon_and_onset": "along c", "lowest_plasmon_eV": 19.21, "interband_onset_eV": null, "reflectance_percent": {"450 nm": 47, "550 nm": 54, "633 nm": 50, "650 nm": 52}, "permittivity_at_633_nm": {"ε1": 1.5, "ε2": 18}, "dip_in_reflectance": {"wavelength_nm": 610, "reflectance_percent": 49}, "interband_ε2": {"0.5 eV": 62, "0.75 eV": 40, "1 eV": 33, "1.25 eV": 32, "1.5 eV": 29, "2 eV": 18, "3 eV": 11, "5 eV": 10}, "colour_CIELAB": {"L*": 77, "a*": -4, "b*": 5, "C*": 6}, "sunlight_absorbed_by_an_opaque_piece_percent": 45, "daylight_through_a_10_nm_film_percent": 24, "width_of_hyperbolic_range_eV": 0.0, "absorption_of_a_small_sphere_in_water_um2_per_um3": {"400 to 700 nm": 17, "700 to 1350 nm": 4.7}, "mean_interband_ε2_from_800_to_2500_nm": 37}, "ground_state": {"method": "r²SCAN", "program": "dft", "energy_above_hull_meV_per_atom": 15, "magnetic_order": "none"}, "notes_on_the_results": {"notes": ["The free electrons' plasma energy is 2.45 eV (1.7 across c and 3.5 along c). The plasmon is given for light polarised along c, where the crystal conducts best. That polarisation's ε₁ first rises through zero at 0.95 eV, but with an ε₂ of 28 that is too damped to count as a plasmon. The lowest zero that is sharp, or has little loss, is the plasmon at 19.21 eV.", "Up to 8 eV, the mean ε₂ of the transitions between bands has a local peak of 12 at 4.0 eV. For light polarised along c, the ε₂ of the transitions between bands is already over 1 at 0.3 eV, the lowest energy that is looked at, so no onset is given. A clear window, in which it stays under 1 just above the plasmon, is looked for only where the plasmon lies under 5 eV.", "Between 0.5 and 5 eV, a small sphere of it in water absorbs with its most prominent peak at 3.28 eV, where its cross-section for each volume is 29 μm² per μm³ and ε is −1.8 + 11i for the polarisation that absorbs most. By 5 eV that cross-section has risen further, to 46. The sphere's plasmon needs ε₁ near −3.5 and a small ε₂.", "From 4.08 eV to 5.02 eV, ε₁ is negative for one polarisation and positive for another, and that is the widest of several such stretches. But to count as hyperbolic it has to be larger in size than ε₂ in both, and no such range is 0.05 eV wide. Within that stretch it comes nearest at 4.75 eV, where ε is 3.0 + 13i across c and −2.3 + 9.8i along c."]}, "run_times": {"this_property": ["r²SCAN single point with independent-particle optics (16 atoms, 324 k-points, 215 bands, k·p interpolation between the k-points): 2.4 min on 4 vCPUs (AMD EPYC)."]}}